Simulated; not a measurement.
{"material": "amorphous N₅₂Si₄₈ at 2.686 g/cm³", "nominal_atomic_percent": {"N": 52.0, "Si": 48.0}, "how_its_cells_were_made": "Learned potentials (NEPs) cooled 6 melts of about 100 atoms (starting temperature 4100 to 4500 K) at 7.2 to 470 K/ps, at the stated density. Of several coolings of each, the amorphous one of lowest energy was annealed by the learned potential PET-MAD. The amorphous ones were 5 from NEP89 and 1 from the NEP fitted to PBEsol. VASP, in r²SCAN+rVV10 without spin, then relaxed each glass's atoms at 0 K. Springs hindered gas molecules from forming while it was hot. The density is an input. So fast a quench leaves far more dangling bonds than a real film has, and the composition may really crystallise or unmix.", "cell": "Number 5 of 5. One cell's values scatter about the glass's.", "atoms_in_the_cell": {"N": 52, "Si": 48}, "structure": {"method": "A learned potential's quench, last relaxed in r²SCAN+rVV10 by our DFT code.", "cubic_cell_side_angstrom": 10.868, "positions_angstrom": {"N": [[3.26, 5.25, 3.69], [7.64, 5.17, 5.1], [1.08, 6.94, 3.72], [3.32, 4.72, 7.72], [1.44, 8.26, 6.59], [8.96, 0.29, 2.47], [5.31, 3.17, 10.74], [7.58, 8.4, 5.87], [10.13, 1.11, 9.84], [3.85, 7.5, 7.73], [3.41, 8.23, 3.73], [5.88, 9.7, 0.62], [8.0, 7.87, 0.86], [2.07, 1.25, 9.25], [10.15, 4.54, 10.26], [9.84, 9.88, 5.03], [6.37, 9.02, 3.11], [4.91, 3.97, 5.58], [9.3, 8.2, 3.23], [4.98, 9.38, 5.61], [4.49, 5.84, 9.91], [9.12, 1.6, 6.14], [9.87, 4.33, 4.86], [8.74, 5.32, 2.13], [6.1, 9.4, 8.29], [8.55, 2.75, 8.67], [1.2, 5.33, 6.01], [5.36, 3.67, 2.7], [8.16, 7.55, 8.8], [3.16, 2.33, 3.85], [0.64, 0.36, 7.0], [5.47, 6.77, 4.92], [4.33, 10.79, 3.05], [8.4, 2.76, 0.73], [10.19, 6.93, 0.4], [9.92, 6.98, 5.7], [1.24, 6.14, 8.85], [8.98, 5.11, 7.67], [7.4, 5.12, 10.2], [7.69, 0.35, 9.88], [1.83, 5.75, 0.97], [0.61, 2.44, 4.75], [4.8, 0.64, 9.6], [6.13, 5.67, 7.56], [8.93, 10.09, 7.69], [6.46, 1.23, 1.92], [2.45, 10.7, 5.07], [9.96, 9.3, 10.19], [3.26, 10.15, 7.62], [2.67, 2.27, 6.61], [8.54, 2.76, 3.5], [0.57, 3.41, 7.99]], "Si": [[3.83, 9.83, 4.38], [8.69, 4.47, 0.45], [9.11, 8.3, 4.98], [1.39, 1.83, 7.77], [6.15, 10.41, 9.88], [6.04, 5.36, 5.78], [4.89, 2.33, 9.28], [8.45, 4.47, 3.66], [0.48, 5.82, 10.58], [8.58, 1.84, 10.15], [1.73, 5.48, 2.87], [0.75, 4.22, 4.64], [7.67, 8.84, 7.61], [8.12, 1.68, 2.19], [7.77, 1.98, 7.3], [1.13, 10.36, 2.36], [4.47, 5.98, 8.2], [6.18, 8.41, 4.81], [0.85, 1.23, 10.67], [7.62, 5.86, 8.58], [4.26, 6.68, 3.71], [1.86, 10.01, 6.56], [3.36, 6.6, 0.27], [2.48, 8.73, 10.23], [5.25, 2.46, 1.57], [0.59, 9.68, 0.2], [5.19, 6.38, 1.66], [3.32, 1.22, 2.45], [9.7, 2.5, 4.8], [0.78, 6.96, 5.52], [9.15, 7.08, 1.87], [9.12, 5.48, 6.0], [9.27, 10.57, 9.34], [9.86, 0.03, 6.43], [9.02, 7.88, 10.34], [4.22, 3.74, 3.91], [3.22, 10.8, 9.23], [2.1, 7.67, 8.21], [5.82, 10.51, 2.23], [1.58, 4.86, 7.67], [2.18, 1.62, 5.05], [1.83, 8.36, 3.1], [6.45, 8.27, 1.44], [4.0, 3.34, 6.97], [5.71, 4.94, 10.79], [9.83, 10.0, 3.22], [4.61, 9.08, 7.32], [9.86, 3.9, 8.63]]}}, "density": {"method": "It's an input.", "g_per_cm3": 2.69}, "pressure": {"method": "The static pressure at that density, in r²SCAN+rVV10 by our DFT code.", "known_error": "It was within 1.5 GPa of VASP's in 19 films. It depends on the quench, and isn't a prediction of a deposited film's stress.", "gpa": -9.3}, "thermal_conductivity": {"method": "Calculated by the harmonic theory of Allen and Feldman, in r²SCAN+rVV10 without spin, by our plane-wave PAW DFT code. That relaxed the cell's atoms again at its volume, to 0.003 eV/Å, and found its force constants by perturbation theory, at 500 eV and the k-point (¼, ¼, ¼). They were interpolated to 4×4×4 wavevectors, with the long-ranged forces of the Born charges. A mode's diffusivity sums its couplings to the others by the heat flux, and we gave that sum's delta function a Gaussian's standard deviation of 1.6 meV, which is four spacings of the lower half of the modes. The modes have Bose–Einstein statistics, and the structure is frozen at every temperature. Anharmonicity, the long free paths of sound waves, any electrons' heat and a film's interfaces are left out.", "known_error": "It failed its check, and can read far too low. For 17 films of silicon nitride, silicon and carbon at room temperature, it gave a median 0.7 of the measured value, and 0.4 to 1.0 for eight in ten. It told them apart no better than one constant does. Hydrogenated silicon came out at a third of the measured value, and a bulk diamond-like carbon at under a tenth. Three carbon films read 0.8 to 1.5 at room temperature, and 0.4 to 0.9 at 100 K.", "cautions": ["Some of these results are doubtful; see the notes after them."], "at_300_k_w_per_m_k": 1.25, "along_x_y_and_z_at_300_k_w_per_m_k": [1.18, 1.32, 1.24], "by_temperature_w_per_m_k": {"100 K": 0.473, "150 K": 0.758, "200 K": 0.974, "250 K": 1.13, "300 K": 1.25, "400 K": 1.4, "500 K": 1.48, "600 K": 1.54}, "notes_on_the_results": {"cautions": ["In this cell, halving or doubling the Gaussian changes the value at 100 K by 20%."]}}, "dielectric_response": {"method": "Perturbation theory in r²SCAN+rVV10 by our DFT code, on a shifted 2×2×2 mesh, with the ions' part from the harmonic modes at Γ. One soft mode can dominate that part in a cell.", "known_error": "These weren't checked against measurements, and defect levels in a quenched cell's gap can inflate them. In 16 cells the electronic constant was a median 7% above that of a method in VASP, and the static one 11%.", "electronic_dielectric_constant": 5.33, "static_dielectric_constant": 9.9, "mean_born_charges_e": {"N": -2.69, "Si": 2.91}}, "notes_on_the_results": {"remarks": ["One melt gave no relaxation. The relaxation stalled."]}, "run_times": ["r²SCAN+rVV10 relaxation, perturbation theory with a field and Allen–Feldman sums in our DFT code (100 atoms): 603 s on 16 vCPUs (AMD EPYC)."]}